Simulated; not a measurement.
{"formula": "Pd6ZnSb2", "space_group": "P-62m", "property": "optical response and colour of a metal", "method": {"name": "r²SCAN", "program": "dft", "known_error": "In our tests on 21 metals, its reflectance near 633 nm missed the measured one by 4 percentage points in the median, but by 19 to 28 in copper, TiN and AuAl₂, and in an earlier test by 38 in VN."}, "notes": ["The spectrum is that of independent particles, without local fields or spin–orbit coupling. The free electrons' damping isn't calculated, but taken as 0.1 eV. The transitions between bands are smeared by 0.1 eV, and their lifetimes, which would smooth peaks and dips, are left out.", "A reflectance is a flat surface's at normal incidence, and the colour is that of its mirror reflection in daylight. They and ε are means over polarisations. The film is free-standing and has that mean ε, and the sunlight is AM1.5G. The sphere is far smaller than the wavelength, and a value for a range is a mean over photon energy. The dip is the lowest clear local minimum from 390 to 750 nm, and its place is only rough.", "The lowest plasmon is taken as the first energy at which ε₁ rises through zero with an ε₂ under 2, or under 5 if that zero is sharp."], "values": {"unscreened_plasma_energy_of_free_electrons_eV": 4.33, "least_unscreened_plasma_energy_over_polarisations_eV": 4.22, "polarisation_of_plasmon_and_onset": "none, as they are those of the mean ε", "lowest_plasmon_eV": null, "interband_onset_eV": null, "reflectance_percent": {"450 nm": 51, "550 nm": 57, "633 nm": 56, "650 nm": 55}, "permittivity_at_633_nm": {"ε1": -0.16, "ε2": 22}, "dip_in_reflectance": {"wavelength_nm": 720, "reflectance_percent": 52}, "interband_ε2": {"0.5 eV": 70, "0.75 eV": 30, "1 eV": 29, "1.25 eV": 22, "1.5 eV": 22, "2 eV": 21, "3 eV": 12, "5 eV": 7.0}, "plasmonic_quality_−ε1/ε2_at_633_nm": 0.01, "colour_CIELAB": {"L*": 80, "a*": -2, "b*": 4, "C*": 5}, "sunlight_absorbed_by_an_opaque_piece_percent": 41, "daylight_through_a_10_nm_film_percent": 23, "width_of_hyperbolic_range_eV": 0.0, "absorption_of_a_small_sphere_in_water_um2_per_um3": {"400 to 700 nm": 17, "700 to 1350 nm": 6.1}, "mean_interband_ε2_from_800_to_2500_nm": 31}, "structure": {"cell": {"a": 7.036, "c": 3.449}, "sites": [["Pd", "3f", 0.3824, 0, 0], ["Pd", "3g", 0.7352, 0, 0.5], ["Zn", "1a", 0, 0, 0], ["Sb", "2d", "1/3", "2/3", 0.5]], "relaxed_in": "r²SCAN", "starting_structure": "a calculated one from the Alexandria database"}, "ground_state": {"method": "r²SCAN", "program": "dft", "energy_above_hull_meV_per_atom": 25, "magnetic_order": "none"}, "notes_on_the_results": {"notes": ["The free electrons' plasma energy is 4.33 eV (4.2 across c and 4.5 along c). The mean ε₁ first rises through zero at 1.65 eV, but with an ε₂ of 21 that is too damped to count as a plasmon. The mean ε has no plasmon up to 24 eV.", "The mean ε₂ of the transitions between bands is already over 1 at 0.3 eV, the lowest energy that is looked at, so no onset is given.", "At 633 nm, by axis, ε is 3.6 + 21i across c and −7.8 + 23i along c. Depending on the polarisation, it reflects 52% across c and 63% along c, a contrast of 11 points.", "The absorption of a small sphere of it in water has no strong, clear peak between 0.5 and 5 eV, but rises to 65 μm² per μm³ by 5 eV. The sphere's plasmon needs ε₁ near −3.5 and a small ε₂.", "From 1.59 eV to 2.19 eV, ε₁ is negative for one polarisation and positive for another, and that is the widest of several such stretches. But to count as hyperbolic it has to be larger in size than ε₂ in both, and no such range is 0.05 eV wide. Within that stretch it comes nearest at 1.85 eV, where ε is 4.7 + 20i across c and −5.7 + 25i along c."]}, "run_times": {"this_property": ["r²SCAN single point with independent-particle optics (9 atoms, 468 k-points, 152 bands, k·p interpolation between the k-points): 1.7 min on 4 vCPUs (AMD EPYC)."]}}